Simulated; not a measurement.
{"material": "amorphous SiO₂/largely crystalline HfO₂ with an oxide layer of 50% Gd and 50% Ti", "family": "dipole layers between amorphous silica and largely crystalline hafnia", "design": {"dopant": "Gd", "codopant": "Ti", "share": 50}, "added_cations_1e14_per_cm2": {"Gd": 3.63, "Ti": 3.63}, "method": "Learned potentials made this structure. NEP89 quenched the two films, and PET-MAD relaxed them, and then, with every mass set to 25 u, melted the middle of the stack at 5000 K, held it at 3200 K for 4.5 ps, cooled it to 1400 K in 9 ps and then to 100 K, and relaxed it. r²SCAN in VASP at 420 eV (PAW, Γ point, dipole correction) then relaxed it for up to 12 steps, towards 0.12 eV/Å. Atoms tagged 0 stayed where the potentials put them, and those tagged 2 moved as one body. A threshold shift is the vacuum step of a blank, which is the same stack with a layer of HfO₂, less this stack's. The learned potential is poor for open 4f shells, so it melted Y in place of Gd, and only the DFT relaxation tells the two apart. There Gd is trivalent, with its 4f electrons held in the core, so their levels are left out of the gap. Our DFT code has no PAW file of Eu, Gd or Yb with 4f in the core, so VASP calculated these cells. The undoped ones are our DFT code's.", "check_against_measurements": "This method missed its check: for six elements, differences between mean shifts were 0.32 V off, where 0.25 was allowed and predicting no change gives 0.44. That supports a large change's direction, and not its size. The other quantities are unchecked. Measured with Gd alone, in other stacks: about −0.35 V from a cap of unknown dose, though +0.11 V without the gate's silicon overlayer (Caraveo-Frescas et al., Applied Physics Letters, 2012). Measured with Ti alone, in other stacks: about +0.25 V for 1 nm of its oxide (Maeng et al., Applied Physics Letters 96, 082905, 2010).", "limits": "There is no silicon channel, gate metal or fixed charge, and the layer was put at the interface by hand. The potentials have no explicit long-range electrostatics. PET-MAD's energies favour large dipoles more than r²SCAN's do, so it probably exaggerates differences between layers. The slab's free faces can set its gap. The melt's height is fixed by an assumed volume for each oxide, which the added thickness mostly repeats.", "note": "This is one small glass. Its step scatters from glass to glass by 0.6 to 1.2 V, depending on the layer, so only the mean of many is a prediction. A state's shares are of its weight inside VASP's PAW spheres, and another division would give other shares.", "zero_of_the_shifts": "The blank only adds HfO₂ to HfO₂, which should shift nothing, yet its vacuum step lies 0.26 ± 0.05 V from that of the stack with no layer, for an unknown cause. So the zero of these shifts is unsure by about that much, and those from the blank were mostly more negative than the measured ones.", "threshold_shift_of_all_cells_V": {"mean": -0.309, "standard_error": 0.072, "cells": 126, "mean_from_the_stack_with_no_layer": -0.04}, "r2SCAN": {"vacuum_step_hafnia_less_silica_eV": -1.735, "slab_gap_eV": 2.884, "highest_filled_state_shares": {"Si": 0.01, "O": 0.93, "Hf": 0.03, "Ti": 0.0, "Gd": 0.03}, "lowest_empty_state_shares": {"Si": 0.0, "O": 0.07, "Hf": 0.03, "Ti": 0.88, "Gd": 0.01}, "threshold_shift_V": 0.119, "largest_force_left_eV_per_angstrom": 0.731, "dopants": {"Gd": {"effective_coordination_number": 5.18, "oxygen_bond_angstrom": 2.283, "share_of_its_oxygens_on_Si": 0.55, "share_of_its_oxygens_on_Hf": 0.45}, "Ti": {"effective_coordination_number": 4.12, "oxygen_bond_angstrom": 1.853, "share_of_its_oxygens_on_Si": 0.13, "share_of_its_oxygens_on_Hf": 0.73}}, "Si_O_Si_bridges": 43, "oxygens_on_one_Si": 10, "O_O_bonds": 0}, "structure_from_the_learned_potentials": {"cell_angstrom": [10.5, 10.5, 29.0], "elements": "Si O Si O O O O O O Si O O O O Si Si O Si O Si O O O O Si O Si Si O O Si O O Si Si Si O O O Si O Si O O O Si Si Si Si O O O O O O O O O O O Si Si O O Si O O Si O O O O Hf O O O O O O O O O O O Hf Hf Hf O Hf O O O O O Hf Hf O O Hf O Hf O O O Hf O O O O Hf Hf O O Hf O O O O Hf Hf O O Hf Hf O O Hf O O Hf O O O Hf Hf O O O Hf O Hf O Hf O O O Ti O Gd Gd O O O O Ti Gd Ti Gd O O O O Ti O O O", "tags": "1110101011001010111000011000011000001001101011011110011011100010000111001111212221121112122211122121222212112221222121112112111221111221122122221111111111111111111111", "positions_angstrom": [[5.388, 0.882, 12.869], [10.35, 1.054, 10.269], [2.177, 8.574, 11.483], [9.895, 1.526, 6.144], [0.657, 2.174, 15.679], [2.95, 8.216, 5.422], [2.996, 8.78, 12.886], [3.954, 6.67, 8.846], [9.848, 3.554, 12.286], [0.001, 0.345, 11.754], [7.539, 0.433, 5.375], [5.524, 9.154, 5.346], [1.475, 7.1, 11.547], [8.316, 4.594, 7.787], [7.673, 9.715, 11.449], [4.426, 3.384, 8.669], [8.585, 7.149, 16.427], [7.232, 4.696, 8.971], [2.086, 2.248, 10.382], [0.412, 2.685, 6.687], [1.203, 8.597, 7.333], [1.874, 0.763, 8.311], [1.94, 2.366, 6.27], [7.035, 6.219, 9.493], [6.448, 7.228, 10.602], [10.326, 4.081, 6.122], [7.068, 9.426, 5.817], [8.041, 10.284, 8.416], [0.317, 2.795, 8.315], [5.619, 8.395, 9.827], [7.616, 5.588, 14.109], [9.375, 7.399, 7.367], [2.1, 6.208, 6.916], [9.219, 7.242, 5.75], [4.06, 9.236, 6.076], [2.875, 1.327, 7.121], [0.722, 1.147, 12.908], [3.12, 4.274, 8.341], [8.546, 5.795, 5.424], [8.835, 4.481, 11.511], [6.33, 10.132, 12.296], [1.636, 7.568, 6.143], [7.611, 10.289, 9.941], [5.764, 4.244, 8.316], [7.864, 3.915, 10.272], [3.38, 2.323, 11.323], [8.265, 1.59, 6.252], [4.204, 8.25, 9.096], [0.437, 6.605, 10.393], [4.5, 3.102, 10.318], [4.044, 0.929, 11.871], [0.289, 7.352, 5.217], [3.415, 0.221, 6.077], [9.686, 5.758, 10.913], [3.072, 8.773, 10.136], [9.588, 9.929, 8.081], [5.455, 6.531, 11.679], [5.977, 2.349, 12.866], [9.014, 10.273, 12.137], [7.849, 1.303, 7.831], [10.303, 8.498, 8.13], [2.657, 5.803, 8.39], [1.375, 5.793, 9.363], [7.112, 9.356, 7.449], [8.732, 4.411, 6.243], [4.313, 8.902, 7.627], [8.168, 8.371, 5.215], [0.985, 1.703, 9.33], [0.975, 9.599, 11.452], [10.408, 7.943, 9.632], [4.19, 2.051, 7.767], [7.878, 3.098, 5.751], [2.06, 8.99, 14.739], [1.318, 7.08, 14.826], [0.952, 8.358, 19.887], [7.83, 0.076, 19.913], [0.78, 4.309, 23.784], [4.643, 5.659, 20.094], [4.282, 4.31, 23.784], [0.781, 9.558, 23.784], [9.533, 1.9, 21.774], [4.525, 3.079, 19.262], [3.81, 8.48, 18.87], [7.781, 9.557, 23.783], [7.562, 1.434, 18.017], [10.473, 5.888, 15.936], [4.408, 6.512, 18.333], [4.283, 9.558, 23.784], [2.402, 9.743, 19.45], [6.032, 9.875, 21.964], [6.03, 1.902, 21.775], [9.533, 9.875, 21.963], [9.638, 5.142, 17.876], [5.103, 0.274, 14.39], [9.577, 8.923, 16.635], [2.531, 8.408, 23.355], [4.278, 7.118, 23.722], [0.827, 0.462, 20.231], [9.532, 3.158, 23.357], [0.5, 7.422, 17.23], [4.282, 5.743, 22.254], [7.784, 4.308, 23.785], [7.784, 7.116, 23.724], [4.283, 1.868, 23.731], [9.702, 9.67, 19.733], [2.531, 4.627, 21.966], [4.018, 0.37, 20.194], [5.627, 0.41, 17.624], [9.532, 4.622, 21.962], [6.032, 3.158, 23.358], [9.532, 8.407, 23.355], [8.293, 10.357, 17.08], [0.782, 7.116, 23.728], [4.283, 0.496, 22.259], [2.526, 7.154, 21.77], [6.397, 4.603, 14.732], [0.782, 1.867, 23.73], [3.676, 7.833, 15.37], [7.854, 6.515, 18.202], [0.737, 1.563, 17.435], [2.534, 1.905, 21.776], [2.899, 10.452, 15.883], [9.634, 3.871, 19.453], [2.532, 3.16, 23.359], [4.388, 2.603, 15.97], [1.151, 3.063, 18.979], [2.844, 2.29, 19.729], [6.033, 4.625, 21.966], [6.033, 7.151, 21.772], [6.1, 4.136, 19.832], [8.978, 8.041, 18.911], [0.421, 5.398, 20.149], [7.873, 5.445, 20.039], [7.783, 0.493, 22.257], [0.781, 5.745, 22.254], [2.583, 0.957, 18.251], [6.205, 7.646, 18.375], [7.782, 1.866, 23.726], [0.783, 0.495, 22.258], [9.474, 2.18, 18.157], [7.784, 5.742, 22.255], [9.535, 7.15, 21.772], [6.032, 8.408, 23.354], [2.533, 9.879, 21.967], [7.631, 5.037, 12.536], [4.189, 5.408, 16.562], [4.486, 0.783, 16.089], [2.426, 6.18, 18.487], [0.948, 3.072, 13.708], [5.095, 7.818, 13.561], [7.666, 2.924, 19.575], [6.976, 7.046, 14.172], [6.218, 5.054, 17.966], [7.61, 8.087, 11.374], [0.847, 6.735, 18.951], [5.757, 9.528, 19.379], [5.618, 3.956, 16.293], [5.229, 4.348, 12.575], [0.267, 10.067, 17.972], [6.908, 2.806, 16.779], [3.971, 5.783, 13.756], [1.54, 4.729, 15.421], [2.982, 6.022, 15.198], [9.096, 5.252, 14.67], [0.168, 9.454, 15.136], [3.114, 3.32, 12.564]]}, "structure_after_r2SCAN": {"cell_angstrom": [10.5, 10.5, 29.0], "elements": "Si O Si O O O O O O Si O O O O Si Si O Si O Si O O O O Si O Si Si O O Si O O Si Si Si O O O Si O Si O O O Si Si Si Si O O O O O O O O O O O Si Si O O Si O O Si O O O O Hf O O O O O O O O O O O Hf Hf Hf O Hf O O O O O Hf Hf O O Hf O Hf O O O Hf O O O O Hf Hf O O Hf O O O O Hf Hf O O Hf Hf O O Hf O O Hf O O O Hf Hf O O O Hf O Hf O Hf O O O Ti O Gd Gd O O O O Ti Gd Ti Gd O O O O Ti O O O", "tags": "1110101011001010111000011000011000001001101011011110011011100010000111001111212221121112122211122121222212112221222121112112111221111221122122221111111111111111111111", "positions_angstrom": [[5.352, 0.882, 12.836], [10.364, 1.014, 10.233], [2.213, 8.614, 11.532], [9.895, 1.526, 6.144], [0.931, 2.35, 15.357], [2.95, 8.216, 5.422], [3.095, 8.864, 12.897], [3.954, 6.67, 8.846], [9.781, 3.539, 12.166], [0.032, 0.388, 11.75], [7.539, 0.433, 5.375], [5.524, 9.154, 5.346], [1.506, 7.132, 11.57], [8.316, 4.594, 7.787], [7.704, 9.762, 11.453], [4.426, 3.384, 8.669], [8.913, 7.832, 15.935], [7.215, 4.717, 8.939], [2.09, 2.299, 10.342], [0.412, 2.685, 6.687], [1.203, 8.597, 7.333], [1.874, 0.763, 8.311], [1.94, 2.366, 6.27], [7.058, 6.251, 9.453], [6.489, 7.271, 10.559], [10.326, 4.081, 6.122], [7.068, 9.426, 5.817], [8.041, 10.284, 8.416], [0.317, 2.795, 8.315], [5.639, 8.424, 9.792], [7.689, 5.696, 13.984], [9.375, 7.399, 7.367], [2.1, 6.208, 6.916], [9.219, 7.242, 5.75], [4.06, 9.236, 6.076], [2.875, 1.327, 7.121], [0.784, 1.339, 12.751], [3.12, 4.274, 8.341], [8.546, 5.795, 5.424], [8.828, 4.523, 11.41], [6.351, 10.139, 12.324], [1.636, 7.568, 6.143], [7.618, 10.323, 9.947], [5.764, 4.244, 8.316], [7.819, 3.934, 10.238], [3.393, 2.332, 11.27], [8.265, 1.59, 6.252], [4.205, 8.253, 9.097], [0.476, 6.65, 10.398], [4.537, 3.087, 10.294], [4.042, 0.929, 11.8], [0.289, 7.352, 5.217], [3.415, 0.221, 6.077], [9.715, 5.784, 10.854], [3.088, 8.773, 10.158], [9.588, 9.929, 8.081], [5.497, 6.598, 11.646], [5.963, 2.334, 12.877], [9.036, 10.324, 12.158], [7.849, 1.303, 7.831], [10.303, 8.498, 8.13], [2.657, 5.803, 8.39], [1.398, 5.817, 9.383], [7.112, 9.356, 7.449], [8.732, 4.411, 6.243], [4.313, 8.902, 7.627], [8.168, 8.371, 5.215], [0.986, 1.703, 9.318], [1.001, 9.623, 11.521], [10.442, 7.984, 9.642], [4.19, 2.051, 7.767], [7.878, 3.098, 5.751], [2.343, 9.147, 14.81], [1.576, 7.314, 14.568], [1.396, 9.142, 19.366], [8.266, 0.839, 19.509], [1.175, 5.211, 23.252], [5.004, 6.488, 19.563], [4.676, 5.212, 23.252], [1.176, 10.461, 23.253], [9.928, 2.802, 21.243], [4.951, 3.884, 18.658], [4.216, 9.137, 18.6], [8.176, 10.46, 23.252], [7.978, 2.036, 17.755], [10.554, 6.422, 15.628], [4.782, 7.204, 17.715], [4.678, 10.46, 23.252], [2.875, 10.542, 18.836], [6.427, 10.778, 21.433], [6.425, 2.804, 21.243], [9.928, 10.777, 21.432], [9.848, 5.838, 17.506], [4.909, 0.232, 14.312], [9.797, 9.653, 16.216], [2.926, 9.31, 22.823], [4.673, 8.02, 23.19], [1.234, 1.213, 19.691], [9.927, 4.06, 22.825], [0.751, 8.139, 16.801], [4.677, 6.645, 21.722], [8.179, 5.211, 23.253], [8.179, 8.019, 23.193], [4.678, 2.77, 23.199], [10.148, 10.258, 19.377], [2.926, 5.529, 21.434], [4.386, 1.213, 19.679], [5.922, 0.871, 17.367], [9.928, 5.524, 21.43], [6.427, 4.06, 22.826], [9.928, 9.309, 22.824], [8.537, 11.158, 16.485], [1.177, 8.018, 23.197], [4.678, 1.398, 21.727], [2.921, 8.056, 21.239], [6.459, 4.711, 14.537], [1.178, 2.77, 23.198], [3.966, 7.876, 15.467], [8.133, 7.229, 17.699], [1.004, 2.232, 17.19], [2.928, 2.808, 21.244], [3.123, 10.329, 16.33], [10.01, 4.607, 19.118], [2.927, 4.062, 22.827], [4.545, 2.778, 15.666], [1.464, 3.842, 18.682], [3.267, 3.142, 19.213], [6.428, 5.528, 21.434], [6.428, 8.053, 21.241], [6.504, 4.956, 19.333], [9.147, 8.888, 18.388], [0.807, 6.238, 19.661], [8.152, 6.37, 19.595], [8.178, 1.395, 21.725], [1.176, 6.647, 21.723], [2.967, 1.85, 17.753], [6.504, 8.375, 17.72], [8.177, 2.769, 23.195], [1.178, 1.397, 21.726], [9.771, 2.976, 17.787], [8.179, 6.644, 21.723], [9.93, 8.053, 21.241], [6.427, 9.31, 22.822], [2.928, 10.781, 21.435], [7.683, 5.161, 12.425], [4.319, 5.526, 16.456], [4.603, 0.982, 16.07], [2.807, 6.9, 17.866], [1.025, 3.309, 13.446], [5.227, 7.969, 13.483], [8.101, 3.783, 19.301], [7.057, 7.148, 14.13], [6.575, 5.842, 17.482], [7.645, 8.134, 11.346], [1.305, 7.512, 18.449], [6.2, 10.016, 19.114], [5.626, 4.197, 16.121], [5.28, 4.398, 12.481], [0.454, 10.793, 17.548], [7.073, 3.393, 16.751], [3.996, 5.834, 13.682], [1.524, 5.025, 15.431], [3.068, 6.116, 15.145], [9.182, 5.466, 14.556], [0.497, 9.824, 14.717], [3.174, 3.377, 12.48]]}, "run_times": ["melt and quench of 2 cells with the learned potential PET-MAD, 64 runs (166 atoms): 3,699 to 5,642 s each on 4 vCPUs (AMD EPYC).", "r²SCAN relaxation in VASP, 128 runs (166 atoms): 1,316 to 18,866 s each on 16 vCPUs (AMD EPYC, Intel Xeon).", "HSE06 single point in VASP, 4 runs (166 atoms): 1,279 to 2,992 s each on 16 vCPUs (AMD EPYC, Intel Xeon)."]}